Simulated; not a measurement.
{"formula": "Cd2Sb2O7", "space_group": "Fd-3m", "property": "Bader charges", "method": {"name": "r²SCAN, with Bader's analysis of the density", "program": "our DFT code", "known_error": "In our tests on over 100 crystals, our DFT code's and VASP's mean charges of an element differed by 0.01 e in the median, and by about 0.3 e at most, in perchlorates, where our DFT code's match a calculation with all the electrons."}, "notes": ["Sites are numbered by element in the order of the structure's list, and are given only where an element's atoms differ by 0.05 e or more.", "A Bader charge is not an oxidation state: in a salt it's usually smaller, and in an alloy it also counts how the atoms share the space.", "Our own script averages the atoms' charges, and gives any maximum of the density on a bond between two like atoms of a non-metal or metalloid to those atoms.", "The values leave out spin–orbit coupling.", "The remaining notes are on the crystal's structure and ground state.", "The gap of an oxide of Zn, Cd, In or tetravalent Sn in r²SCAN is often half the real one."], "values": {"mean_charges_e": {"Cd": 1.35, "Sb": 3.15, "O": -1.29}, "charges_of_unlike_sites_e": {"O1": -1.2, "O2": -1.3}, "mean_basin_volumes_Å3": {"Cd": 14.6, "Sb": 8.7, "O": 12.9}}, "structure": {"origin_choice": 2, "cell": {"a": 10.299}, "sites": [["Cd", "16c", 0, 0, 0], ["Sb", "16d", 0.5, 0.5, 0.5], ["O", "8a", 0.125, 0.125, 0.125], ["O", "48f", 0.4271, 0.125, 0.125]], "relaxed_in": "r²SCAN", "starting_structure": "a calculated one from the Materials Project"}, "ground_state": {"method": "r²SCAN", "program": "our DFT code", "energy_above_hull_meV_per_atom": 0, "magnetic_order": "none"}, "run_times": {"this_property": ["Our DFT code, r²SCAN single point with Bader charges (22 atoms, 5×5×5 k-mesh): 17 s on 4 vCPUs (AMD EPYC)."]}}